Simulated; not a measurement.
{"formula": "C12H11ClN4O", "space_group": "P-1", "property": "relaxed structure and formation energy", "method": {"name": "r²SCAN+rVV10", "program": "dft", "known_error": "On molecular and organic crystals with hydrogen in our tests, none with a Hubbard U, it put 14 formation energies 0.1 eV per atom below their measured enthalpies, and made volumes 5% too small, on average. Its competing phases and elements may have used any of our builds. Put on one zero, their energies agreed within 0.13 meV per atom in nine of ten, but about one magnetic run in fifty ended in another state."}, "notes": ["The hull is built from a list of measured and predicted phases of these elements, in the same method. Most of those were relaxed by a learned potential and then loosely by DFT, which in a few left the potential's cell as it was.", "The formation energy leaves out zero-point energy, which matters with so much hydrogen, and in our tests those of compounds rich in N–H bonds lay 0.06 to 0.19 eV per atom below their measured enthalpies.", "The cohesive energy is relative to free atoms, and not to free molecules.", "An organic compound can lie far above the hull and still keep, since its bonds change only over high barriers.", "The groups are judged by their atoms' distances, and leave out bonds to metals.", "A label such as C1 counts that element's sites, in the structure's order.", "The formation energy is relative to graphite, H₂ molecules, O₂ molecules, N₂ molecules and Cl₂ molecules.", "Our list of phases has no other structure of this formula, so none was compared.", "In a crystal of molecules, the gap in r²SCAN+rVV10 was typically 35 to 45% narrower than by G₀W₀ in our tests."], "values": {"formation_energy_eV_per_atom": -0.127, "energy_above_hull_meV_per_atom": 227, "cohesive_energy_eV_per_atom": 5.01, "band_gap_eV": 3.05, "gap_is_direct": false, "least_direct_gap_eV": 3.12, "density_g_per_cm3": 1.52, "volume_Å3_per_atom": 9.86, "magnetic_order": "none", "covalent_groups_of_non_metals_per_formula_unit": {"C12H11ClN4O": 1}, "dimensions_of_bonding": 0, "is_polar": false, "nearest_neighbours_Å": {"H–N": 1.01, "C–H": 1.08, "C–O": 1.23, "C–N": 1.3, "C–C": 1.39, "C–Cl": 1.75}, "neighbours": {"C1, C2, C3, C6 and C9": "1 H at 1.08 to 1.09 Å and 2 C at 1.39 to 1.40 Å (C–C–C 120°)", "C4 and C11": "3 C at 1.39 to 1.51 Å", "C5": "3 N (2 at 1.33 and 1 at 1.37 Å)", "C7": "2 H at 1.09 Å (109° apart), 1 N at 1.45 Å and 1 C at 1.51 Å (N–C–C 113°)", "C8": "1 H at 1.10 Å, 1 O at 1.23 Å and 1 C at 1.43 Å (O–C–C 125°)", "C10": "1 N at 1.30 Å, 1 C at 1.40 Å (N–C–C 126°) and 1 Cl at 1.75 Å", "C12": "2 N at 1.33 and 1.34 Å and 1 C at 1.45 Å", "H1": "1 N at 1.02 Å, facing 1 N at 1.98 Å (N–H···N 173°)", "H2, H4, H6, H7, H8, H9, H10 and H11": "1 C at 1.08 to 1.10 Å", "H3": "1 N at 1.01 Å", "H5": "1 N at 1.02 Å, facing 1 O at 1.91 Å (N–H···O 133°)", "O": "1 C at 1.23 Å", "N1": "2 H at 1.01 and 1.02 Å (121° apart) and 1 C at 1.33 Å", "N2 and N4": "2 C at 1.30 to 1.37 Å (115 to 117° apart)", "N3": "1 H at 1.02 Å and 2 C at 1.33 and 1.45 Å (C–N–C 124°)", "Cl": "1 C at 1.75 Å"}, "lowest_mixture_of_other_formulas": [{"formula": "C", "share_of_atoms": 0.379}, {"formula": "NH4Cl", "space_group": "P-43m", "share_of_atoms": 0.207, "formation_energy_eV_per_atom": -0.706, "structure_is_from": "the Materials Project"}, {"formula": "NH4CH2O2N", "space_group": "Ibam", "share_of_atoms": 0.19, "formation_energy_eV_per_atom": -0.731, "structure_is_from": "the Materials Project"}, {"formula": "NH3", "space_group": "P2_13", "share_of_atoms": 0.138, "formation_energy_eV_per_atom": -0.365, "structure_is_from": "the Materials Project"}, {"formula": "C3H6N6", "space_group": "P2_1/c", "share_of_atoms": 0.086, "formation_energy_eV_per_atom": -0.23}], "energy_above_that_mixture_meV_per_atom": 227}, "structure": {"cell": {"a": 7.037, "b": 7.991, "c": 10.477, "alpha": 84.51, "beta": 82.93, "gamma": 78.88}, "sites": [["C", "2i", 0.0043, 0.1225, 0.1194], ["C", "2i", 0.0689, 0.2299, 0.018], ["C", "2i", 0.0641, 0.6646, 0.056], ["C", "2i", 0.1941, 0.8812, 0.8522], ["C", "2i", 0.2504, 0.3147, 0.4155], ["C", "2i", 0.262, 0.666, 0.0273], ["C", "2i", 0.263, 1.0008, 0.7437], ["C", "2i", 0.2712, 0.7898, 0.3759], ["C", "2i", 0.3266, 0.7743, 0.926], ["C", "2i", 0.3901, 0.3525, 0.591], ["C", "2i", 0.4364, 0.7562, 0.4482], ["C", "2i", 0.4388, 0.8276, 0.5696], ["H", "2i", 0.0258, 0.5633, 0.6075], ["H", "2i", 0.0136, 0.5817, 0.1356], ["H", "2i", 0.0861, 0.2967, 0.2732], ["H", "2i", 0.1078, 0.0367, 0.1754], ["H", "2i", 0.1631, 0.9557, 0.5673], ["H", "2i", 0.1578, 0.1202, 0.7388], ["H", "2i", 0.2236, 0.2299, -0.0053], ["H", "2i", 0.2896, 0.7239, 0.2862], ["H", "2i", 0.366, 0.5827, 0.0841], ["H", "2i", 0.4041, 0.0276, 0.7597], ["H", "2i", 0.4809, 0.776, 0.9027], ["O", "2i", 0.1154, 0.8844, 0.4068], ["N", "2i", 0.0934, 0.3576, 0.3519], ["N", "2i", 0.2364, 0.391, 0.5288], ["N", "2i", 0.2809, 0.9319, 0.6183], ["N", "2i", 0.4047, 0.2078, 0.3651], ["Cl", "2i", 0.3653, 0.4517, 0.7356]], "relaxed_in": "r²SCAN+rVV10", "before_relaxation": {"source": "a measured one from the Crystallography Open Database", "space_group": "P-1", "cell": {"a": 7.057, "b": 8.211, "c": 10.565, "alpha": 84.59, "beta": 82.36, "gamma": 78.69}, "sites": [["C", "2i", 0.0008, 0.1254, 0.1198], ["C", "2i", 0.0638, 0.2304, 0.0202], ["C", "2i", 0.0675, 0.6682, 0.0527], ["C", "2i", 0.1972, 0.88, 0.8512], ["C", "2i", 0.2529, 0.3172, 0.4164], ["C", "2i", 0.264, 0.6714, 0.0244], ["C", "2i", 0.265, 0.9976, 0.7433], ["C", "2i", 0.272, 0.7909, 0.3769], ["C", "2i", 0.3288, 0.7768, 0.9246], ["C", "2i", 0.3917, 0.3532, 0.5899], ["C", "2i", 0.4359, 0.7557, 0.449], ["C", "2i", 0.4376, 0.8261, 0.5686], ["H", "2i", 0.0005, 0.5661, 0.6163], ["H", "2i", 0.0232, 0.5968, 0.1216], ["H", "2i", 0.0906, 0.3077, 0.2846], ["H", "2i", 0.0926, 0.0562, 0.169], ["H", "2i", 0.1563, 0.9587, 0.5722], ["H", "2i", 0.1722, 0.105, 0.7442], ["H", "2i", 0.1987, 0.233, 0.0016], ["H", "2i", 0.2838, 0.7368, 0.2998], ["H", "2i", 0.355, 0.6011, 0.0737], ["H", "2i", 0.3935, 0.0193, 0.7574], ["H", "2i", 0.4639, 0.7787, 0.9063], ["O", "2i", 0.1179, 0.8852, 0.4068], ["N", "2i", 0.098, 0.3596, 0.3525], ["N", "2i", 0.2375, 0.393, 0.5284], ["N", "2i", 0.2808, 0.9306, 0.6178], ["N", "2i", 0.4062, 0.2104, 0.3655], ["Cl", "2i", 0.3679, 0.4506, 0.7323]]}}, "measured": ["Measured at 120 K: a = 7.057 Å, b = 8.211 Å, c = 10.565 Å, α = 84.59°, β = 82.36° and γ = 78.69° (Cobo et al., Acta Crystallographica B, 2008; COD 2104194). The relaxed volume is 3.6% smaller. In the measured cell, the relaxed fractional coordinates put every atom but H within 0.06 Å of its measured place, and every H within 0.20 Å. A measured place of H is often rough, above all where it was found with X-rays, which hardly see H and put it too near the atom that it is bonded to."], "notes_on_the_results": {"notes": ["DFT reaches this structure both by itself and after a learned potential has taken the relaxation's first steps. No distortion of lower symmetry was looked for, except any that an order of spins or orbitals brings, so the crystal may be unstable against one.", "The strongest bonds, judged by their lengths, form separate C₁₂H₁₁ON₄Cl groups, and the shortest contact between those is H–N at 1.98 Å. Between atoms other than H it is O–N at 2.92 Å.", "No moments survive from a start with parallel spins.", "The band gap is indirect, from a point near k = (0.22, 0.13, −0.08) to the zone-boundary point k = (0, 0.5, 0.5). The least direct gap lies at the zone-boundary point k = (0, 0, 0.5). Here k is in the reciprocal axes of the conventional cell."]}, "run_times": {"relaxation_and_ground_state": ["The learned potential PET-MAD, first guess at the structure, which DFT may not use (58 atoms): 45 s on 4 vCPUs (AMD EPYC).", "r²SCAN+rVV10 single point, 2 runs (58 atoms, 18 k-points, spin-polarised): 7 to 13 s each on 16 vCPUs.", "r²SCAN+rVV10 relaxation, 5 runs (58 atoms): from 5 s (18 k-points, 2 steps) to 42 s (12 k-points, 11 steps) on 16 vCPUs, summing to 97 s.", "r²SCAN+rVV10 single point with band energies, 3 runs (58 atoms, 18 k-points): from 8 s (bands at 15 k-points) to 15 s (bands at 38 k-points) on 16 vCPUs, summing to 33 s.", "Together these used 43 vCPU-minutes."]}}